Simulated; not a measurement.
{"formula": "Sr2AuAl7", "space_group": "P4mm", "property": "optical response and colour of a metal", "method": {"name": "r²SCAN", "program": "dft", "known_error": "In our tests on 21 metals, its reflectance near 633 nm missed the measured one by 4 percentage points in the median, but by 19 to 28 in copper, TiN and AuAl₂, and in an earlier test by 38 in VN."}, "notes": ["The spectrum is that of independent particles, without local fields or spin–orbit coupling. The free electrons' damping isn't calculated, but taken as 0.1 eV. The transitions between bands are smeared by 0.1 eV, and their lifetimes, which would smooth peaks and dips, are left out.", "A reflectance is a flat surface's at normal incidence, and the colour is that of its mirror reflection in daylight. They and ε are means over polarisations. The film is free-standing and has that mean ε, and the sunlight is AM1.5G. The sphere is far smaller than the wavelength, and a value for a range is a mean over photon energy.", "The lowest plasmon is taken as the first energy at which ε₁ rises through zero with an ε₂ under 2, or under 5 if that zero is sharp. The strongest peak of energy loss can lie far higher. Over 8 eV ε₁ often grazes zero, so the plasmon can be many eV wide, and another zero could have counted. Its energy hasn't been tested against measurement."], "caution": "The crystal's structure or ground state is in some doubt; see the notes after the results.", "values": {"unscreened_plasma_energy_of_free_electrons_eV": 4.02, "least_unscreened_plasma_energy_over_polarisations_eV": 2.19, "polarisation_of_plasmon_and_onset": "across c", "lowest_plasmon_eV": 12.86, "interband_onset_eV": null, "reflectance_percent": {"450 nm": 59, "550 nm": 60, "633 nm": 60, "650 nm": 60}, "permittivity_at_633_nm": {"ε1": -1.0, "ε2": 29}, "interband_ε2": {"0.5 eV": 45, "0.75 eV": 40, "1 eV": 27, "1.25 eV": 23, "1.5 eV": 26, "2 eV": 28, "3 eV": 19, "5 eV": 4.3}, "plasmonic_quality_−ε1/ε2_at_633_nm": 0.03, "colour_CIELAB": {"L*": 82, "a*": 1, "b*": 0, "C*": 1}, "sunlight_absorbed_by_an_opaque_piece_percent": 40, "daylight_through_a_10_nm_film_percent": 17, "width_of_hyperbolic_range_eV": 0.0, "absorption_of_a_small_sphere_in_water_um2_per_um3": {"400 to 700 nm": 11, "700 to 1350 nm": 4.8}, "mean_interband_ε2_from_800_to_2500_nm": 31}, "structure": {"cell": {"a": 4.343, "c": 11.492}, "sites": [["Sr", "1a", 0, 0, 0], ["Sr", "1b", 0.5, 0.5, 0.4958], ["Au", "1a", 0, 0, 0.378], ["Al", "1a", 0, 0, 0.6019], ["Al", "1b", 0.5, 0.5, 0.1115], ["Al", "1b", 0.5, 0.5, 0.8815], ["Al", "2c", 0.5, 0, 0.2505], ["Al", "2c", 0.5, 0, 0.7439]], "relaxed_in": "r²SCAN", "starting_structure": "a guess, made by putting other elements into another crystal's structure, and relaxing or resizing it with learned potentials"}, "ground_state": {"method": "r²SCAN", "program": "dft", "energy_above_hull_meV_per_atom": 0, "magnetic_order": "none"}, "notes_on_the_results": {"notes": ["The free electrons' plasma energy is 4.02 eV (4.7 across c and 2.2 along c). The plasmon is given for light polarised across c, where the crystal conducts best. That polarisation's ε₁ first rises through zero at 1.26 eV, but with an ε₂ of 21 that is too damped to count as a plasmon. The lowest zero that is sharp, or has little loss, is the plasmon at 12.86 eV.", "Up to 8 eV, the mean ε₂ of the transitions between bands has a local peak of 30 at 1.8 eV. For light polarised across c, the ε₂ of the transitions between bands is already over 1 at 0.3 eV, the lowest energy that is looked at, so no onset is given. A clear window, in which it stays under 1 just above the plasmon, is looked for only where the plasmon lies under 5 eV.", "At 633 nm, by axis, ε is −2.4 + 30i across c and 1.7 + 27i along c. Depending on the polarisation, it reflects 61% across c and 57% along c, a contrast of 4 points.", "The absorption of a small sphere of it in water has no strong, clear peak between 0.5 and 5 eV, but rises to 107 μm² per μm³ by 5 eV. The sphere's plasmon needs ε₁ near −3.5 and a small ε₂.", "From 0.39 eV to 1.26 eV, ε₁ is negative for one polarisation and positive for another, and that is the widest of several such stretches. But to count as hyperbolic it has to be larger in size than ε₂ in both, and no such range is 0.05 eV wide. Within that stretch it comes nearest at 0.52 eV, where ε is −56 + 59i across c and 22 + 51i along c.", "The remaining notes are on the crystal's structure and ground state.", "Learned potentials relaxed some other structures of this formula and put them higher, and DFT didn't calculate them, so one may still be lower."]}, "run_times": {"this_property": ["r²SCAN single point with independent-particle optics (10 atoms, 294 k-points, 72 empty bands, k·p interpolation between the k-points): 11 min on 4 vCPUs (AMD EPYC)."]}}